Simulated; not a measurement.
{"series": "Core levels after adsorption of the compounds MMe3 on bare Mo(110)", "what_changes": "the central atom M", "about": "These values are gathered from the members' own records, and the series may have further members that aren't given here. A pair of members is compared in the methods that have both. The methods disagree on it if two put it in opposite orders, each by more than any stated margin, and it's otherwise too close to tell if one is within that margin. Signs are counted likewise. A percentage is null where the mean size is within the margin. Agreement between methods doesn't show that they're right.", "quantities": [{"quantity": "shift of the named atom's line from the free molecule's, in eV", "methods_and_checks": ["Plane-wave PAW DFT in VASP 6.6.1, as the difference of total energies with and without a core hole, corrected on a surface for the hole's periodic images. Each functional takes the same structure, which r²SCAN+rVV10 in our DFT code relaxed, mostly from a learned potential's proposal. Each element's binding energies are tied to one measured line, so the functionals' agreement on their size shows little, and it's their changes between members that test them. The runs have a frozen core, and on our test molecules r²SCAN's 2p shifts of Al, Si, P and S were on average 6 to 7% larger than all-electron PySCF's, by up to 0.6 eV, and some metals' were off by as large a share or more. A small shift whose initial- and final-state parts nearly cancel can be off by a larger one. A member with unlike atoms of an element gives the sort that its note names. Unless the quantity names an element, that atom can be of another element from one member to the next, as the one that binds comes first. Outside metals each face has its own zero, its vacuum level, so a change of binding energy between faces includes that of their potentials, and spectra wouldn't show it as it stands. Members can differ in their site and coverage, and their own records have the known errors."], "members": [{"member": "AlMe3", "note": "2p3/2 of Al in AlMe3, bonded to 3 C, and to 3 Mo of the surface; counted from free AlMe3's Al bonded to 3 C; its sort is unchecked against measurements", "r²SCAN": -2.49, "RPBE": -2.58, "PBEsol": -2.38}, {"member": "GaMe3", "note": "2p3/2 of Ga in GaMe3, bonded to 3 C, and to 3 Mo of the surface; counted from free GaMe3's Ga bonded to 3 C; its sort is unchecked against measurements", "r²SCAN": -2.36, "RPBE": -2.43, "PBEsol": -2.23}, {"member": "InMe3", "note": "3d5/2 of In in InMe3, bonded to 3 C, and to 3 Mo of the surface; counted from free InMe3's In bonded to 3 C; its own record has a doubt; its sort is unchecked against measurements", "r²SCAN": -2.35, "RPBE": -2.42, "PBEsol": -2.23}], "agreement": {"margin": 0.1, "all methods": {"on_each_member's_sign": {"agree": 3, "disagree": 0}, "on_each_pair's_order": {"agree": 2, "disagree": 0, "too_close_to_tell": 1}}, "RPBE against r²SCAN": {"on_each_member's_sign": {"agree": 3, "disagree": 0}, "on_each_pair's_order": {"agree": 2, "disagree": 0, "too_close_to_tell": 1}, "mean_difference": -0.0767, "mean_absolute_difference_as_percent_of_the_mean_size": 3.2, "mean_absolute_difference_in_changes_between_members_as_percent_of_their_mean_size": null}, "PBEsol against r²SCAN": {"on_each_member's_sign": {"agree": 3, "disagree": 0}, "on_each_pair's_order": {"agree": 2, "disagree": 0, "too_close_to_tell": 1}, "mean_difference": 0.12, "mean_absolute_difference_as_percent_of_the_mean_size": 5.0, "mean_absolute_difference_in_changes_between_members_as_percent_of_their_mean_size": null}}}, {"quantity": "C 1s binding energy from the Fermi level, in eV", "methods_and_checks": ["Plane-wave PAW DFT in VASP 6.6.1, as the difference of total energies with and without a core hole, corrected on a surface for the hole's periodic images. Each functional takes the same structure, which r²SCAN+rVV10 in our DFT code relaxed, mostly from a learned potential's proposal. Each element's binding energies are tied to one measured line, so the functionals' agreement on their size shows little, and it's their changes between members that test them. The runs have a frozen core, and on our test molecules r²SCAN's 2p shifts of Al, Si, P and S were on average 6 to 7% larger than all-electron PySCF's, by up to 0.6 eV, and some metals' were off by as large a share or more. A small shift whose initial- and final-state parts nearly cancel can be off by a larger one. A member with unlike atoms of an element gives the sort that its note names. Unless the quantity names an element, that atom can be of another element from one member to the next, as the one that binds comes first. Outside metals each face has its own zero, its vacuum level, so a change of binding energy between faces includes that of their potentials, and spectra wouldn't show it as it stands. Members can differ in their site and coverage, and their own records have the known errors."], "members": [{"member": "AlMe3", "note": "1s of C in AlMe3, bonded to 3 H and Al, and to Mo of the surface; its sort is unchecked against measurements", "r²SCAN": 283.46, "RPBE": 283.51, "PBEsol": 283.53}, {"member": "GaMe3", "note": "1s of C in GaMe3, bonded to 3 H and Ga, and to Mo of the surface; its sort is unchecked against measurements", "r²SCAN": 283.57, "RPBE": 283.62, "PBEsol": 283.65}, {"member": "InMe3", "note": "1s of C in InMe3, bonded to 3 H and In, and to Mo of the surface; its own record has a doubt; its sort is unchecked against measurements", "r²SCAN": 283.14, "RPBE": 283.2, "PBEsol": 283.24}], "agreement": {"margin": 0.1, "all methods": {"on_each_member's_sign": {"agree": 3, "disagree": 0}, "on_each_pair's_order": {"agree": 3, "disagree": 0}}, "RPBE against r²SCAN": {"on_each_member's_sign": {"agree": 3, "disagree": 0}, "on_each_pair's_order": {"agree": 3, "disagree": 0}, "mean_difference": 0.0533, "mean_absolute_difference_as_percent_of_the_mean_size": 0.0, "mean_absolute_difference_in_changes_between_members_as_percent_of_their_mean_size": 2.3}, "PBEsol against r²SCAN": {"on_each_member's_sign": {"agree": 3, "disagree": 0}, "on_each_pair's_order": {"agree": 3, "disagree": 0}, "mean_difference": 0.0833, "mean_absolute_difference_as_percent_of_the_mean_size": 0.0, "mean_absolute_difference_in_changes_between_members_as_percent_of_their_mean_size": 7.0}}}, {"quantity": "shift from the substrate's own line, of a surface atom that the species has changed, in eV", "methods_and_checks": ["Plane-wave PAW DFT in VASP 6.6.1, as the difference of total energies with and without a core hole, corrected on a surface for the hole's periodic images. Each functional takes the same structure, which r²SCAN+rVV10 in our DFT code relaxed, mostly from a learned potential's proposal. Each element's binding energies are tied to one measured line, so the functionals' agreement on their size shows little, and it's their changes between members that test them. The runs have a frozen core, and on our test molecules r²SCAN's 2p shifts of Al, Si, P and S were on average 6 to 7% larger than all-electron PySCF's, by up to 0.6 eV, and some metals' were off by as large a share or more. A small shift whose initial- and final-state parts nearly cancel can be off by a larger one. A member with unlike atoms of an element gives the sort that its note names. Unless the quantity names an element, that atom can be of another element from one member to the next, as the one that binds comes first. Outside metals each face has its own zero, its vacuum level, so a change of binding energy between faces includes that of their potentials, and spectra wouldn't show it as it stands. Members can differ in their site and coverage, and their own records have the known errors."], "members": [{"member": "AlMe3", "note": "3d5/2 of surface Mo bonded to 10 Mo, and to C and Al of the species; its sort is unchecked against measurements", "r²SCAN": -0.14, "RPBE": -0.16, "PBEsol": -0.15}, {"member": "GaMe3", "note": "3d5/2 of surface Mo bonded to 10 Mo, and to C and Ga of the species; its sort is unchecked against measurements", "r²SCAN": -0.12, "RPBE": -0.14, "PBEsol": -0.13}, {"member": "InMe3", "note": "3d5/2 of surface Mo bonded to H and 10 Mo, and to C of the species; its own record has a doubt; its sort is unchecked against measurements", "r²SCAN": 0.07, "RPBE": 0.03, "PBEsol": 0.03}], "agreement": {"margin": 0.1, "all methods": {"on_each_member's_sign": {"agree": 2, "disagree": 0, "too_close_to_tell": 1}, "on_each_pair's_order": {"agree": 2, "disagree": 0, "too_close_to_tell": 1}}, "RPBE against r²SCAN": {"on_each_member's_sign": {"agree": 2, "disagree": 0, "too_close_to_tell": 1}, "on_each_pair's_order": {"agree": 2, "disagree": 0, "too_close_to_tell": 1}, "mean_difference": -0.0267, "mean_absolute_difference_as_percent_of_the_mean_size": 24.2, "mean_absolute_difference_in_changes_between_members_as_percent_of_their_mean_size": 9.5}, "PBEsol against r²SCAN": {"on_each_member's_sign": {"agree": 2, "disagree": 0, "too_close_to_tell": 1}, "on_each_pair's_order": {"agree": 2, "disagree": 0, "too_close_to_tell": 1}, "mean_difference": -0.02, "mean_absolute_difference_as_percent_of_the_mean_size": 18.2, "mean_absolute_difference_in_changes_between_members_as_percent_of_their_mean_size": 14.3}}}]}